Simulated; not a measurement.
{"formula": "TlCeZnSe3", "space_group": "Cmcm", "property": "Bader charges", "method": {"name": "r²SCAN+rVV10, with Bader's analysis of the density", "program": "our DFT code", "known_error": "In our tests on over 100 crystals, our DFT code's and VASP's mean charges of an element differed by 0.01 e in the median, and by about 0.3 e at most, in perchlorates, where our DFT code's match a calculation with all the electrons."}, "notes": ["A Bader charge is not an oxidation state: in a salt it's usually smaller, and in an alloy it also counts how the atoms share the space.", "Our own script averages the atoms' charges, and gives any maximum of the density on a bond between two like atoms of a non-metal or metalloid to those atoms.", "The values leave out spin–orbit coupling.", "The remaining notes are on the crystal's structure and ground state.", "r²SCAN leaves the 4f electron of trivalent Ce at the Fermi level, which can make an insulator a metal. A partly filled 4f shell has several states in r²SCAN, and a calculation can end in one that is up to 0.1 eV per atom above the lowest.", "r²SCAN+rVV10 can choose the wrong magnetic order, or give one to a crystal that really has none."], "caution": "The crystal's structure or ground state is in some doubt; see the notes after the results.", "structure": {"cell": {"a": 4.215, "b": 14.224, "c": 11.293}, "sites": [["Tl", "4c", 0, 0.2507, 0.25], ["Ce", "4a", 0, 0, 0], ["Zn", "4c", 0, 0.5387, 0.25], ["Se", "4c", 0, 0.9349, 0.25], ["Se", "8f", 0, 0.3654, 0.5715]], "relaxed_in": "r²SCAN+rVV10", "starting_structure": "a calculated one from the Open Quantum Materials Database"}, "values": {"mean_charges_e": {"Tl": 0.61, "Ce": 1.79, "Zn": 0.7, "Se": -1.03}, "mean_basin_volumes_Å3": {"Tl": 30.9, "Ce": 20.8, "Zn": 14.3, "Se": 34.4}}, "ground_state": {"method": "r²SCAN+rVV10", "program": "our DFT code", "energy_above_hull_meV_per_atom": 36, "magnetic_order": "antiferromagnetic", "kind_of_order_is_decided_in_this_method": false}, "notes_on_the_results": {"notes": ["The remaining notes are on the crystal's structure and ground state.", "The magnetic order is undecided, since the lowest states are too close to rank with confidence.", "The gap depends on the order: in r²SCAN+rVV10 and on the same k-points, another state, with a net moment of 1.0 μB per formula unit, has a gap that is 0.10 eV narrower.", "Beside the open 4f shell of trivalent Ce, the gap in r²SCAN+rVV10 usually opens at the 4f levels, and one of this size was typically a third of HSE06's in our tests."]}, "run_times": {"this_property": ["Our DFT code, r²SCAN+rVV10 single point with Bader charges (24 atoms, 72 k-points, spin-polarised): 1.8 min on 16 vCPUs (AMD EPYC)."]}}